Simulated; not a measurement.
{"formula": "BaInCr2O8", "space_group": "P-3", "property": "magnetocrystalline anisotropy and orbital moments", "method": {"name": "r²SCAN with spin–orbit coupling, by second variation with a local stand-in for r²SCAN's exchange–correlation kernel in the spins' response", "program": "dft", "known_error": "On 20 ferromagnetic metals in our tests, given their measured structures and orders, it had the measured easy direction for 15 and the anisotropy constant within a factor of two for 10, but another order can reverse its sign."}, "notes": ["The finest k-mesh has 1,792 points, with 108 empty bands and a smearing of 0.1 eV.", "The remaining notes are on the crystal's structure and ground state.", "r²SCAN+U can choose the wrong magnetic order, or give one to a crystal that really has none."], "caution": "The crystal's structure or ground state is in some doubt; see the notes after the results.", "structure": {"cell": {"a": 5.291, "c": 7.578}, "sites": [["Ba", "1a", 0, 0, 0], ["In", "1b", 0, 0, 0.5], ["Cr", "2d", "1/3", "2/3", 0.2524], ["O", "2d", "1/3", "2/3", 0.037], ["O", "6g", 0.0699, 0.3371, 0.318]], "relaxed_in": "r²SCAN+U (U = 1 eV on Cr)", "starting_structure": "a calculated one from the Alexandria database"}, "values": {"anisotropy_constant_MJ_per_m3": null}, "ground_state": {"method": "r²SCAN+U", "program": "dft", "energy_above_hull_meV_per_atom": 86, "magnetic_order": "ferromagnetic"}, "notes_on_the_results": {"notes": ["None of the figures below is given as a value, since it is an oxide or a halide that comes out as a metal, which is often false and then spoils the anisotropy.", "Spin–orbit coupling is added to the collinear state by second variation. In r²SCAN the spin moments within atomic spheres are Cr 0.40 μB. This calculation leaves out the U, so its moments and gap differ from the ground state's. The net spin moment gives μ₀M = 0.06 T.", "The easiest direction comes out as [0.80 1 −0.22]. Spins along [−0.59 1 0.95] cost 0.0053 meV per magnetic atom more, and along [1 −0.05 0.59], the hardest, 0.0167. The barrier between the first two is K = 0.0092 MJ/m³, to within about 0.0048 from the k-points and their smearing. The order has less symmetry than the crystal, and these directions are for one of its domains.", "Orbital moments within atomic spheres, in second variation, with the spins along [0.80 1 −0.22] and then along [−0.59 1 0.95], and positive where parallel to the atom's spin: Cr −0.008 and −0.006 μB.", "The remaining notes are on the crystal's structure and ground state.", "In its magnetic order, a distortion strains the crystal by up to 0.9% and shifts atoms by up to 0.09 Å, which is averaged out in the structure that is given.", "The ground state's Fermi level lies about 0.3 eV above a gap of about 2.4 eV, with 1 electron between them for every 12 atoms.", "The crystal comes out as a metal with its U, which suits insulators: a U favours moments, and an order of charges or orbitals that would open a gap can be missed."]}, "run_times": {"this_property": ["r²SCAN single point with force-theorem magnetic anisotropy, 2 runs (12 atoms, 224 k-points, spin-polarised): 65 s and 4.8 min (1,792-point k-mesh for the non-self-consistent bands) on 16 vCPUs (AMD EPYC).", "pymatgen, Ewald sums of magnetic dipoles: 1 s on 4 vCPUs (AMD EPYC).", "Together these used 94 vCPU-minutes."]}}